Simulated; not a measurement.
{"material": "amorphous SiO₂/largely crystalline HfO₂ with an oxide layer of 75% Ag and 25% B", "family": "dipole layers between amorphous silica and largely crystalline hafnia", "design": {"dopant": "B", "codopant": "Ag", "share": 75}, "added_cations_1e14_per_cm2": {"Ag": 5.44, "B": 1.81}, "method": "Learned potentials made this structure. NEP89 quenched the two films, and PET-MAD relaxed them, and then, with every mass set to 25 u, melted the middle of the stack at 5000 K, held it at 3200 K for 4.5 ps, cooled it to 1400 K in 9 ps and then to 100 K, and relaxed it. r²SCAN at 500 eV (PAW, Γ point, dipole correction) then relaxed it for up to 12 steps, towards 0.12 eV/Å. Atoms tagged 0 stayed where the potentials put them, and those tagged 2 moved as one body. The undoped stacks' and crystalline oxides' values were calculated beforehand in the DFT code, with the same PAW files. A threshold shift is the vacuum step of a blank, which is the same stack with a layer of HfO₂, less this stack's.", "check_against_measurements": "This method missed its check: for six elements, differences between mean shifts were 0.32 V off, where 0.25 was allowed and predicting no change gives 0.44. That supports a large change's direction, and not its size. The other quantities are unchecked. No measured shift was compared for Ag. No measured shift was compared for B.", "limits": "There is no silicon channel, gate metal or fixed charge, and the layer was put at the interface by hand. The potentials have no explicit long-range electrostatics. PET-MAD's energies favour large dipoles more than r²SCAN's do, so it probably exaggerates differences between layers. The slab's free faces can set its gap. The melt's height is fixed by an assumed volume for each oxide, which the added thickness mostly repeats.", "note": "This is one small glass. Its step scatters from glass to glass by 0.6 to 1.2 V, depending on the layer, so only the mean of many is a prediction. A state's shares are as the DFT code divides it among the atoms, and another division would give other shares.", "zero_of_the_shifts": "The blank only adds HfO₂ to HfO₂, which should shift nothing, yet its vacuum step lies 0.26 ± 0.05 V from that of the stack with no layer, for an unknown cause. So the zero of these shifts is unsure by about that much, and those from the blank were mostly more negative than the measured ones.", "threshold_shift_of_all_cells_V": {"mean": -0.777, "standard_error": 0.094, "cells": 124, "mean_from_the_stack_with_no_layer": -0.51}, "r2SCAN": {"vacuum_step_hafnia_less_silica_eV": 0.231, "slab_gap_eV": 2.288, "highest_filled_state_shares": {"Si": 0.02, "O": 0.42, "Hf": 0.02, "Ag": 0.55, "B": 0.0}, "lowest_empty_state_shares": {"Si": 0.05, "O": 0.35, "Hf": 0.01, "Ag": 0.59, "B": 0.0}, "threshold_shift_V": -2.313, "largest_force_left_eV_per_angstrom": 0.046, "dopants": {"Ag": {"effective_coordination_number": 3.02, "oxygen_bond_angstrom": 2.298, "share_of_its_oxygens_on_Si": 0.67, "share_of_its_oxygens_on_Hf": 0.67}, "B": {"effective_coordination_number": 2.99, "oxygen_bond_angstrom": 1.372, "share_of_its_oxygens_on_Si": 0.5, "share_of_its_oxygens_on_Hf": 0.5}}, "Si_O_Si_bridges": 40, "oxygens_on_one_Si": 15, "O_O_bonds": 0}, "structure_from_the_learned_potentials": {"cell_angstrom": [10.5, 10.5, 28.0], "elements": "Si Si Si O O Si O Si O O O O O Si O Si O Si O O O Si O O Si O O O O O Si Si Si O Si Si O Si O O O O Si O Si O O O O O Si Si O O O Si Si O O O Si O O Si O O O O O O O O Hf O O O Hf O O O O O O O O O O O Hf Hf O O O O Hf O Hf Hf Hf Hf Hf O O O O Hf O Hf O Hf Hf O O O O Hf O O Hf O Hf Hf Hf O O Hf Hf O Hf Hf O O O O Hf O O O O O O O O O Ag O O Ag O Ag Ag B Ag O B O Ag O", "tags": "10000010011110101010001000001111110011000001101000111111111011110110100012221221221222211111122111212121121212221121112221122111221221211122122111111111111111", "positions_angstrom": [[4.632, 5.585, 11.505], [4.351, 6.326, 8.591], [2.448, 8.462, 7.742], [2.838, 4.144, 5.902], [7.627, 9.33, 5.044], [5.653, 1.527, 7.492], [5.101, 0.805, 8.84], [7.677, 0.293, 5.739], [6.146, 0.677, 6.172], [2.947, 5.189, 15.888], [1.026, 0.08, 10.861], [3.914, 6.18, 10.145], [4.85, 6.838, 12.482], [7.079, 5.138, 5.845], [9.643, 5.362, 14.712], [1.261, 4.443, 6.152], [2.627, 1.538, 9.493], [0.442, 7.311, 6.093], [3.446, 9.792, 10.566], [1.574, 8.473, 6.359], [0.241, 3.421, 5.351], [9.214, 2.897, 5.667], [8.421, 3.797, 10.44], [8.537, 1.519, 5.008], [8.112, 7.9, 5.675], [5.745, 7.101, 8.433], [7.882, 7.853, 7.296], [10.353, 6.924, 7.544], [0.298, 2.618, 10.618], [9.05, 9.918, 18.183], [0.352, 5.724, 8.531], [1.889, 9.198, 10.606], [7.681, 5.157, 10.941], [0.203, 5.832, 10.03], [7.291, 6.694, 8.285], [4.309, 4.074, 6.581], [5.104, 7.446, 15.047], [8.187, 5.184, 14.096], [3.362, 9.729, 8.09], [4.557, 2.524, 6.893], [8.149, 4.062, 5.283], [8.451, 0.153, 7.157], [8.473, 1.536, 8.025], [1.641, 8.208, 11.834], [3.653, 0.279, 9.28], [7.405, 5.312, 7.436], [1.558, 8.456, 9.162], [3.285, 7.091, 7.657], [7.002, 2.208, 8.095], [9.685, 7.836, 5.24], [4.909, 8.067, 13.541], [9.171, 2.372, 10.74], [7.902, 6.335, 9.765], [3.756, 4.427, 12.206], [8.686, 1.75, 12.134], [9.542, 9.342, 16.673], [1.893, 8.535, 13.451], [8.921, 1.294, 9.535], [2.365, 2.191, 12.06], [4.376, 4.826, 8.015], [2.828, 3.39, 13.093], [6.072, 4.965, 11.052], [1.564, 4.213, 13.703], [1.58, 1.633, 10.771], [0.984, 4.418, 7.772], [3.614, 2.623, 14.268], [3.491, 8.845, 13.579], [9.368, 2.627, 7.265], [1.484, 7.182, 14.219], [7.318, 6.586, 5.11], [1.026, 5.926, 5.514], [5.529, 4.662, 5.655], [0.86, 9.842, 18.883], [3.848, 6.461, 21.169], [6.335, 1.214, 22.928], [3.848, 9.96, 21.171], [9.192, 1.506, 17.465], [6.377, 6.461, 20.972], [1.13, 6.457, 20.993], [7.685, 1.496, 18.856], [6.334, 4.712, 22.926], [3.535, 1.207, 22.989], [2.379, 0.739, 18.782], [8.775, 8.208, 22.992], [1.089, 4.707, 22.949], [6.335, 8.217, 22.922], [9.104, 2.954, 21.177], [7.125, 6.295, 14.687], [5.963, 6.599, 18.773], [1.816, 6.554, 18.937], [5.223, 8.446, 19.381], [10.305, 5.089, 19.364], [3.783, 6.527, 18.303], [6.377, 9.968, 20.968], [2.386, 6.458, 22.572], [6.008, 9.8, 17.431], [9.273, 6.462, 18.332], [1.126, 5.613, 15.28], [10.222, 1.205, 21.472], [4.412, 1.964, 15.94], [7.628, 9.959, 22.556], [10.47, 7.935, 19.322], [1.131, 9.959, 20.991], [5.433, 3.296, 17.19], [2.995, 2.758, 17.202], [2.386, 2.956, 22.572], [2.473, 8.626, 18.836], [10.219, 4.705, 21.474], [7.673, 7.77, 18.853], [7.627, 6.458, 22.559], [2.386, 9.958, 22.573], [9.104, 9.956, 21.175], [7.687, 5.103, 18.575], [0.634, 9.597, 16.884], [6.379, 2.957, 20.969], [1.556, 2.634, 18.694], [7.954, 2.905, 16.642], [8.998, 0.16, 15.849], [7.627, 2.955, 22.558], [3.535, 8.208, 22.988], [4.966, 4.71, 21.453], [3.865, 4.655, 17.513], [6.739, 3.318, 18.702], [1.132, 2.952, 20.99], [3.85, 2.959, 21.173], [7.08, 9.842, 18.999], [4.051, 10.013, 18.364], [5.247, 4.674, 19.336], [4.965, 8.212, 21.45], [4.967, 1.21, 21.452], [1.02, 9.772, 13.943], [1.09, 8.209, 22.949], [8.773, 4.705, 22.99], [0.293, 2.631, 17.161], [10.22, 8.208, 21.474], [9.064, 7.846, 16.44], [10.438, 1.263, 19.301], [3.798, 0.18, 16.448], [1.091, 1.21, 22.949], [8.777, 1.204, 22.991], [7.519, 3.74, 14.41], [9.105, 6.457, 21.18], [3.534, 4.709, 22.987], [5.1, 0.911, 19.343], [8.373, 8.388, 14.17], [8.242, 5.495, 12.446], [0.677, 6.302, 17.237], [1.638, 0.784, 15.53], [2.365, 4.529, 18.92], [6.404, 10.0, 15.318], [9.993, 0.423, 13.161], [7.27, 2.842, 15.423], [0.662, 5.242, 12.005], [6.336, 1.874, 15.189], [6.045, 6.582, 15.528], [6.165, 9.04, 13.228], [7.202, 0.273, 12.572], [5.913, 6.086, 16.782]]}, "structure_after_r2SCAN": {"cell_angstrom": [10.5, 10.5, 28.0], "elements": "Si Si Si O O Si O Si O O O O O Si O Si O Si O O O Si O O Si O O O O O Si Si Si O Si Si O Si O O O O Si O Si O O O O O Si Si O O O Si Si O O O Si O O Si O O O O O O O O Hf O O O Hf O O O O O O O O O O O Hf Hf O O O O Hf O Hf Hf Hf Hf Hf O O O O Hf O Hf O Hf Hf O O O O Hf O O Hf O Hf Hf Hf O O Hf Hf O Hf Hf O O O O Hf O O O O O O O O O Ag O O Ag O Ag Ag B Ag O B O Ag O", "tags": "10000010011110101010001000001111110011000001101000111111111011110110100012221221221222211111122111212121121212221121112221122111221221211122122111111111111111", "positions_angstrom": [[4.751, 5.543, 11.441], [4.351, 6.326, 8.591], [2.448, 8.462, 7.742], [2.838, 4.144, 5.902], [7.627, 9.33, 5.044], [5.653, 1.527, 7.492], [5.13, 0.779, 8.827], [7.677, 0.293, 5.739], [6.146, 0.677, 6.172], [3.301, 5.284, 15.622], [1.031, 0.088, 10.77], [3.96, 6.19, 10.147], [5.009, 6.727, 12.474], [7.079, 5.138, 5.845], [9.926, 5.423, 14.492], [1.261, 4.443, 6.152], [2.659, 1.551, 9.419], [0.442, 7.311, 6.093], [3.456, 9.811, 10.544], [1.574, 8.473, 6.359], [0.241, 3.421, 5.351], [9.214, 2.897, 5.667], [8.511, 3.804, 10.334], [8.537, 1.519, 5.008], [8.112, 7.9, 5.675], [5.745, 7.101, 8.433], [7.882, 7.853, 7.296], [10.353, 6.924, 7.544], [0.369, 2.637, 10.528], [9.454, 10.07, 17.907], [0.354, 5.724, 8.536], [1.904, 9.209, 10.57], [7.789, 5.167, 10.85], [0.286, 5.835, 10.04], [7.291, 6.694, 8.285], [4.309, 4.074, 6.581], [5.428, 7.577, 14.906], [8.447, 5.261, 13.93], [3.362, 9.729, 8.09], [4.557, 2.524, 6.893], [8.149, 4.062, 5.283], [8.451, 0.153, 7.157], [8.473, 1.536, 8.025], [1.72, 8.204, 11.785], [3.672, 0.284, 9.261], [7.405, 5.312, 7.436], [1.557, 8.451, 9.14], [3.285, 7.091, 7.657], [7.002, 2.208, 8.095], [9.685, 7.836, 5.24], [5.144, 8.079, 13.372], [9.253, 2.391, 10.693], [7.993, 6.368, 9.708], [3.886, 4.335, 12.045], [8.803, 1.789, 12.097], [9.952, 9.494, 16.404], [2.118, 8.582, 13.363], [8.95, 1.289, 9.52], [2.438, 2.131, 11.987], [4.376, 4.826, 8.015], [2.997, 3.321, 12.976], [6.183, 4.952, 10.93], [1.763, 4.141, 13.628], [1.622, 1.626, 10.703], [0.984, 4.418, 7.772], [3.889, 2.562, 14.071], [3.723, 8.838, 13.397], [9.368, 2.627, 7.265], [1.711, 7.244, 14.148], [7.318, 6.586, 5.11], [1.026, 5.926, 5.514], [5.529, 4.662, 5.655], [1.282, 9.988, 18.62], [4.284, 6.61, 20.901], [6.771, 1.364, 22.66], [4.284, 10.11, 20.903], [9.623, 1.663, 17.203], [6.814, 6.611, 20.704], [1.566, 6.606, 20.725], [8.115, 1.648, 18.588], [6.77, 4.862, 22.658], [3.972, 1.357, 22.721], [2.804, 0.879, 18.549], [9.211, 8.358, 22.724], [1.526, 4.857, 22.681], [6.771, 8.367, 22.654], [9.54, 3.104, 20.909], [7.441, 6.418, 14.511], [6.363, 6.739, 18.531], [2.231, 6.69, 18.687], [5.638, 8.592, 19.114], [10.719, 5.229, 19.118], [4.188, 6.665, 18.048], [6.813, 10.117, 20.7], [2.823, 6.608, 22.304], [6.427, 9.937, 17.145], [9.667, 6.601, 18.114], [1.428, 5.63, 15.147], [10.658, 1.355, 21.204], [4.796, 2.017, 15.737], [8.064, 10.109, 22.288], [10.884, 8.086, 19.062], [1.568, 10.109, 20.723], [5.842, 3.391, 16.933], [3.418, 2.88, 16.975], [2.822, 3.106, 22.304], [2.881, 8.761, 18.577], [10.655, 4.855, 21.206], [8.064, 7.908, 18.565], [8.064, 6.608, 22.291], [2.823, 10.108, 22.305], [9.54, 10.106, 20.907], [8.092, 5.235, 18.295], [1.043, 9.758, 16.628], [6.815, 3.107, 20.701], [1.98, 2.787, 18.443], [8.361, 3.004, 16.353], [9.411, 0.323, 15.585], [8.063, 3.105, 22.29], [3.971, 8.358, 22.72], [5.402, 4.86, 21.185], [4.289, 4.797, 17.229], [7.138, 3.448, 18.439], [1.568, 3.102, 20.722], [4.286, 3.109, 20.905], [7.485, 10.02, 18.718], [4.453, 10.133, 18.125], [5.658, 4.808, 19.071], [5.401, 8.362, 21.182], [5.403, 1.36, 21.184], [1.328, 9.888, 13.794], [1.527, 8.359, 22.681], [9.21, 4.855, 22.722], [0.707, 2.833, 16.903], [10.656, 8.358, 21.206], [9.455, 8.008, 16.147], [10.86, 1.415, 19.022], [4.165, 0.257, 16.216], [1.527, 1.359, 22.681], [9.213, 1.354, 22.723], [7.745, 3.833, 14.189], [9.541, 6.607, 20.912], [3.97, 4.859, 22.719], [5.556, 1.037, 19.061], [8.805, 8.379, 13.881], [8.427, 5.564, 12.287], [1.034, 6.412, 17.013], [1.953, 1.029, 15.265], [2.781, 4.678, 18.651], [6.87, 10.013, 15.013], [10.125, 0.445, 13.175], [7.606, 2.897, 15.191], [0.773, 5.204, 11.999], [6.707, 1.892, 14.979], [6.354, 6.676, 15.339], [6.376, 8.985, 12.889], [7.435, 0.195, 12.369], [6.218, 6.098, 16.553]]}, "run_times": ["melt and quench of 2 cells with the learned potential PET-MAD, 64 runs (158 atoms): 3,214 to 6,331 s each on 4 vCPUs (AMD EPYC, Intel Xeon).", "r²SCAN relaxation, 126 runs (158 atoms): 135 to 856 s each on 16 vCPUs (AMD EPYC, Intel Xeon).", "HSE06 single point, 4 runs (158 atoms): 378 to 540 s each on 16 vCPUs (AMD EPYC)."]}